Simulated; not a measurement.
{"series": "Ions by the loss of NMe2 from SiEt(NMe2)ₙ, in the gas", "what_changes": "the number of NMe2 ligands, n", "about": "These values are gathered from the members' own records, and the series may have further members that aren't given here. A pair of members is compared in the methods that have both. The methods disagree on it if two put it in opposite orders, each by more than any stated margin, and it's otherwise too close to tell if one is within that margin. Signs are counted likewise. A percentage is null where the mean size is within the margin. Agreement between methods doesn't show that they're right.", "quantities": [{"quantity": "the threshold at 0 K of dissociative attachment, with the electron on what is lost, in eV", "methods_and_checks": ["A threshold is the least energy that an electron has to bring for the parts at rest, with no barrier or resonance calculated, and a negative one means that the step gives out energy. Single points in PySCF, in a triple-zeta basis with diffuse functions (quadruple zeta for CCSD(T)), on ωB97X-D3(BJ) structures, with a shared spin–orbit shift and, unless the value is vertical, zero-point energy. A member may never have been made. Each ion has the lowest form that any start reached. Other isomers weren't searched for, and may lie lower. Thresholds of attachment aren't checked against measurements."], "members": [{"member": "e⁻ + SiEt(NMe2) → SiEt + NMe2⁻", "ωB97M-V": 3.57, "PBE0-D3(BJ)": 3.45, "r²SCAN-D4": 3.36, "B2GP-PLYP-D3(BJ)": 3.53, "CCSD(T)": 3.55}, {"member": "e⁻ + SiEt(NMe2)2 → SiEt(NMe2) + NMe2⁻", "ωB97M-V": 1.67, "PBE0-D3(BJ)": 1.89, "r²SCAN-D4": 1.88, "B2GP-PLYP-D3(BJ)": 1.82, "CCSD(T)": 1.75}, {"member": "e⁻ + SiEt(NMe2)3 → SiEt(NMe2)2 + NMe2⁻", "ωB97M-V": 3.78, "PBE0-D3(BJ)": 3.53, "r²SCAN-D4": 3.36, "B2GP-PLYP-D3(BJ)": 3.68}], "agreement": {"margin": 0.05, "all methods": {"on_each_member's_sign": {"agree": 3, "disagree": 0}, "on_each_pair's_order": {"agree": 2, "disagree": 0, "too_close_to_tell": 1}}, "PBE0-D3(BJ) against ωB97M-V": {"on_each_member's_sign": {"agree": 3, "disagree": 0}, "on_each_pair's_order": {"agree": 3, "disagree": 0}, "mean_difference": -0.05, "mean_absolute_difference_as_percent_of_the_mean_size": 6.5, "mean_absolute_difference_in_changes_between_members_as_percent_of_their_mean_size": 22.3}, "r²SCAN-D4 against ωB97M-V": {"on_each_member's_sign": {"agree": 3, "disagree": 0}, "on_each_pair's_order": {"agree": 2, "disagree": 0, "too_close_to_tell": 1}, "mean_difference": -0.14, "mean_absolute_difference_as_percent_of_the_mean_size": 9.3, "mean_absolute_difference_in_changes_between_members_as_percent_of_their_mean_size": 29.9}, "B2GP-PLYP-D3(BJ) against ωB97M-V": {"on_each_member's_sign": {"agree": 3, "disagree": 0}, "on_each_pair's_order": {"agree": 3, "disagree": 0}, "mean_difference": 0.00333, "mean_absolute_difference_as_percent_of_the_mean_size": 3.2, "mean_absolute_difference_in_changes_between_members_as_percent_of_their_mean_size": 11.8}, "CCSD(T) against ωB97M-V": {"on_each_member's_sign": {"agree": 2, "disagree": 0}, "on_each_pair's_order": {"agree": 1, "disagree": 0}, "mean_difference": 0.03, "mean_absolute_difference_as_percent_of_the_mean_size": 1.9, "mean_absolute_difference_in_changes_between_members_as_percent_of_their_mean_size": 5.3}}}, {"quantity": "the threshold at 0 K of dissociative ionisation, in eV", "methods_and_checks": ["A threshold is the least energy that an electron has to bring for the parts at rest, with no barrier or resonance calculated, and a negative one means that the step gives out energy. Single points in PySCF, in a triple-zeta basis with diffuse functions (quadruple zeta for CCSD(T)), on ωB97X-D3(BJ) structures, with a shared spin–orbit shift and, unless the value is vertical, zero-point energy. A member may never have been made. Each ion has the lowest form that any start reached. Other isomers weren't searched for, and may lie lower. The check that follows covers only the members that are marked as within it. On 16 measured thresholds of dissociative ionisation (of halomethanes, three hydrides and three carbonyls), ωB97M-V is off by a mean of 0.25 eV (2.1%), which passes the limit of 3% that was set beforehand, as do its trends."], "members": [{"member": "e⁻ + SiEt(NMe2) → SiEt⁺ + NMe2 + 2 e⁻", "ωB97M-V": 10.61, "PBE0-D3(BJ)": 10.65, "r²SCAN-D4": 10.62, "B2GP-PLYP-D3(BJ)": 10.77, "CCSD(T)": 10.88}, {"member": "e⁻ + SiEt(NMe2)2 → SiEt(NMe2)⁺ + NMe2 + 2 e⁻", "ωB97M-V": 9.63, "PBE0-D3(BJ)": 9.58, "r²SCAN-D4": 9.48, "B2GP-PLYP-D3(BJ)": 9.62, "CCSD(T)": 9.77}, {"member": "e⁻ + SiEt(NMe2)3 → SiEt(NMe2)2⁺ + NMe2 + 2 e⁻", "ωB97M-V": 9.22, "PBE0-D3(BJ)": 9.09, "r²SCAN-D4": 8.96, "B2GP-PLYP-D3(BJ)": 9.15}], "agreement": {"margin": 0.05, "all methods": {"on_each_member's_sign": {"agree": 3, "disagree": 0}, "on_each_pair's_order": {"agree": 3, "disagree": 0}}, "PBE0-D3(BJ) against ωB97M-V": {"on_each_member's_sign": {"agree": 3, "disagree": 0}, "on_each_pair's_order": {"agree": 3, "disagree": 0}, "mean_difference": -0.0467, "mean_absolute_difference_as_percent_of_the_mean_size": 0.7, "mean_absolute_difference_in_changes_between_members_as_percent_of_their_mean_size": 12.2}, "r²SCAN-D4 against ωB97M-V": {"on_each_member's_sign": {"agree": 3, "disagree": 0}, "on_each_pair's_order": {"agree": 3, "disagree": 0}, "mean_difference": -0.133, "mean_absolute_difference_as_percent_of_the_mean_size": 1.4, "mean_absolute_difference_in_changes_between_members_as_percent_of_their_mean_size": 19.4}, "B2GP-PLYP-D3(BJ) against ωB97M-V": {"on_each_member's_sign": {"agree": 3, "disagree": 0}, "on_each_pair's_order": {"agree": 3, "disagree": 0}, "mean_difference": 0.0267, "mean_absolute_difference_as_percent_of_the_mean_size": 0.8, "mean_absolute_difference_in_changes_between_members_as_percent_of_their_mean_size": 16.5}, "CCSD(T) against ωB97M-V": {"on_each_member's_sign": {"agree": 2, "disagree": 0}, "on_each_pair's_order": {"agree": 1, "disagree": 0}, "mean_difference": 0.205, "mean_absolute_difference_as_percent_of_the_mean_size": 2.0, "mean_absolute_difference_in_changes_between_members_as_percent_of_their_mean_size": 13.3}}}, {"quantity": "the threshold at 0 K of dissociative attachment, with the electron on what remains, in eV", "methods_and_checks": ["A threshold is the least energy that an electron has to bring for the parts at rest, with no barrier or resonance calculated, and a negative one means that the step gives out energy. Single points in PySCF, in a triple-zeta basis with diffuse functions (quadruple zeta for CCSD(T)), on ωB97X-D3(BJ) structures, with a shared spin–orbit shift and, unless the value is vertical, zero-point energy. A member may never have been made. Each ion has the lowest form that any start reached. Other isomers weren't searched for, and may lie lower. Thresholds of attachment aren't checked against measurements."], "members": [{"member": "e⁻ + SiEt(NMe2) → SiEt⁻ + NMe2", "ωB97M-V": 3.28, "PBE0-D3(BJ)": 2.88, "r²SCAN-D4": 2.69, "B2GP-PLYP-D3(BJ)": 3.18, "CCSD(T)": 3.16}, {"member": "e⁻ + SiEt(NMe2)2 → SiEt(NMe2)⁻ + NMe2", "ωB97M-V": 2.31, "PBE0-D3(BJ)": 2.27, "r²SCAN-D4": 2.17, "B2GP-PLYP-D3(BJ)": 2.41, "CCSD(T)": 2.34}, {"member": "e⁻ + SiEt(NMe2)3 → SiEt(NMe2)2⁻ + NMe2", "ωB97M-V": 3.18, "PBE0-D3(BJ)": 3.09, "r²SCAN-D4": 2.94, "B2GP-PLYP-D3(BJ)": 3.25}], "agreement": {"margin": 0.05, "all methods": {"on_each_member's_sign": {"agree": 3, "disagree": 0}, "on_each_pair's_order": {"agree": 2, "disagree": 1}}, "PBE0-D3(BJ) against ωB97M-V": {"on_each_member's_sign": {"agree": 3, "disagree": 0}, "on_each_pair's_order": {"agree": 2, "disagree": 1}, "mean_difference": -0.177, "mean_absolute_difference_as_percent_of_the_mean_size": 6.0, "mean_absolute_difference_in_changes_between_members_as_percent_of_their_mean_size": 37.1}, "r²SCAN-D4 against ωB97M-V": {"on_each_member's_sign": {"agree": 3, "disagree": 0}, "on_each_pair's_order": {"agree": 2, "disagree": 1}, "mean_difference": -0.323, "mean_absolute_difference_as_percent_of_the_mean_size": 11.1, "mean_absolute_difference_in_changes_between_members_as_percent_of_their_mean_size": 46.4}, "B2GP-PLYP-D3(BJ) against ωB97M-V": {"on_each_member's_sign": {"agree": 3, "disagree": 0}, "on_each_pair's_order": {"agree": 2, "disagree": 1}, "mean_difference": 0.0233, "mean_absolute_difference_as_percent_of_the_mean_size": 3.1, "mean_absolute_difference_in_changes_between_members_as_percent_of_their_mean_size": 20.6}, "CCSD(T) against ωB97M-V": {"on_each_member's_sign": {"agree": 2, "disagree": 0}, "on_each_pair's_order": {"agree": 1, "disagree": 0}, "mean_difference": -0.045, "mean_absolute_difference_as_percent_of_the_mean_size": 2.7, "mean_absolute_difference_in_changes_between_members_as_percent_of_their_mean_size": 15.5}}}]}